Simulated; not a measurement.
{"formula": "Sc3Ru5Si2", "space_group": "P4/mbm", "property": "relaxed structure and formation energy", "method": {"name": "r²SCAN", "program": "dft", "known_error": "On alloys and other crystals with few anions or none in our tests, it missed measured formation enthalpies by 0.05 eV per atom and volumes by 1.5% on average. Its competing phases and elements may have used any of our builds. Put on one zero, their energies agreed within 0.13 meV per atom in nine of ten, but about one magnetic run in fifty ended in another state."}, "notes": ["A learned potential took the relaxation's first steps, and DFT finished it. No distortion of lower symmetry was looked for, except any that an order of spins or orbitals brings, so the crystal may be unstable against one.", "The hull is built from a list of measured and predicted phases of these elements, in the same method. Most of those were relaxed by a learned potential and then loosely by DFT, which in a few left the potential's cell as it was.", "In our tests the cohesive energies of 22 transition metals missed by 0.4 eV per atom on average, and a compound carries its elements' errors in proportion.", "The states at the Fermi level are averaged over about 0.1 eV.", "A label such as Sc1 counts that element's sites, in the structure's order.", "The formation energy is relative to hcp Sc (ferromagnetic in r²SCAN, unlike the real metal; the moments lower that metal by about 40 meV per Sc atom), hcp Ru and diamond Si.", "Our list of phases has no other structure of this formula, so none was compared."], "values": {"formation_energy_eV_per_atom": -0.695, "energy_above_hull_meV_per_atom": 17, "cohesive_energy_eV_per_atom": 5.98, "band_gap_eV": 0.0, "states_at_fermi_level_per_eV_per_atom": 0.72, "unenhanced_sommerfeld_coefficient_mJ_per_K2_per_mol_of_atoms": 1.69, "density_g_per_cm3": 7.5, "volume_Å3_per_atom": 15.42, "magnetic_order": "none", "dimensions_of_bonding": 3, "is_polar": false, "nearest_neighbours_Å": {"Ru–Si": 2.33, "Sc–Ru": 2.7, "Sc–Si": 2.76}, "neighbours": {"Sc1": "8 Ru at 2.70 Å and 6 Sc (2 at 3.23 and 4 at 3.62 Å)", "Sc2": "3 Si (1 at 2.76 and 2 at 2.96 Å), 10 Ru (2 at 2.87, 4 at 3.01 and 4 at 3.10 Å) and 4 Sc (2 at 3.23 and 2 at 3.62 Å)", "Ru1": "4 Si at 2.40 Å, 4 Sc at 2.87 Å and 4 Ru at 2.92 Å", "Ru2": "2 Si at 2.33 Å (88° apart), 6 Sc (2 at 2.70, 2 at 3.01 and 2 at 3.10 Å) and 4 Ru (1 at 2.92, 1 at 3.02 and 2 at 3.06 Å)", "Si": "6 Ru (4 at 2.33 and 2 at 2.40 Å) and 3 Sc (1 at 2.76 and 2 at 2.96 Å)"}, "shortest_distances_of_other_pairs_Å": {"Si–Si": 3.23}, "lowest_mixture_of_other_formulas": [{"formula": "ScRu2", "space_group": "P6_3/mmc", "share_of_atoms": 0.375, "formation_energy_eV_per_atom": -0.404, "structure_is_from": "the Materials Project"}, {"formula": "ScRuSi", "space_group": "P-62m", "share_of_atoms": 0.375, "formation_energy_eV_per_atom": -0.969, "structure_is_from": "the Materials Project"}, {"formula": "Sc2Ru5Si3", "space_group": "P4/mbm", "share_of_atoms": 0.25, "formation_energy_eV_per_atom": -0.788, "structure_is_by_analogy": true}], "energy_above_that_mixture_meV_per_atom": 17}, "structure": {"cell": {"a": 9.77, "c": 3.231}, "sites": [["Sc", "2a", 0, 0, 0], ["Sc", "4g", 0.1716, 0.6716, 0], ["Ru", "2c", 0, 0.5, 0.5], ["Ru", "8j", 0.0716, 0.2097, 0.5], ["Si", "4g", 0.3714, 0.8714, 0]], "relaxed_in": "r²SCAN", "before_relaxation": {"source": "a guess, made by putting other elements into another crystal's structure, and relaxing or resizing it with learned potentials", "space_group": "P4/mbm", "cell": {"a": 9.8, "c": 3.208}, "sites": [["Sc", "2a", 0, 0, 0], ["Sc", "4g", 0.1713, 0.6713, 0], ["Ru", "2c", 0, 0.5, 0.5], ["Ru", "8j", 0.0731, 0.2093, 0.5], ["Si", "4g", 0.3715, 0.8715, 0]]}}, "notes_on_the_results": {"notes": ["The relaxed crystal is itself among the listed phases, one built by analogy with a form of Sc₃Rh₅Si₂.", "No lower state came from starting with parallel or opposed spins."]}, "run_times": {"relaxation_and_ground_state": ["The learned potential PET-MAD, first guess at the structure, which DFT may not use (20 atoms): 15 s on 4 vCPUs (AMD EPYC).", "r²SCAN single point, 5 runs (20 atoms): from 27 s (108 k-points, light settings) to 62 s (108 k-points, spin-polarised, light settings) on 4 vCPUs (Intel Xeon), summing to 3.5 min.", "r²SCAN single point, 6 runs: from 7 s (20 atoms, 108 k-points, spin-polarised, light settings) to 33 s (40 atoms, 54 k-points, spin-polarised, light settings) on 16 vCPUs, summing to 1.8 min.", "r²SCAN relaxation (20 atoms, 126 k-points, 5 steps): 7 s on 16 vCPUs (AMD EPYC).", "r²SCAN single point with band energies (20 atoms, 144 k-points, bands at 84 k-points): 31 s on 16 vCPUs (Intel Xeon).", "Together these used 54 vCPU-minutes."]}}